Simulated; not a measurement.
{"fragment": "PF3", "formula": "PF3", "face": "CsCl-type RuSi(110)", "about": "Part of a network of reactions for the thermal atomic layer deposition of RuSi on itself. The slab was cut from the crystal at rev-vdW-DF2's lattice (a = 2.931 Å), and is 6.3 Å thick, with its lowest 50% of atoms held and Ru and Si outermost. In rev-vdW-DF2 it had the lowest surface energy of 8 endings of 5 low-index faces that aren't polar, each in its smallest cell, at chemical potentials midway between those of the film's equilibria with its two neighbouring solids. In rev-vdW-DF2's tests of this slab with Cl, CO and an adatom, a finer k-mesh than the energies' moved an energy of adsorption by up to 0.03 eV (1.5%), a wider cell (where the site was the same) by 0.02 eV (1.1%), and more held layers by 0.04 eV (2.2%), where the percentages are of those energies' mean size. The film is taken to be this form of the crystal, though it may grow in another, or be amorphous.", "method": "Plane-wave PAW DFT. rev-vdW-DF2 made the structures and vibrations, from starts that learned potentials proposed, and r²SCAN+rVV10, optB88-vdW and RPBE are single points on those structures. optB88-vdW is close kin to rev-vdW-DF2, so their agreement shows little, and RPBE has no dispersion, so it binds large fragments too weakly. A star marks what is adsorbed. Each fragment is alone in its cell on a clean face, where a film that grows is crowded and rough. Energies are electronic, with no zero-point energy unless they say so. The slab is Ru32Si32, with its lowest 32 atoms held, in a cell of 0.97 nm² by 22.5 Å, with a dipole correction. Its k-mesh is 2×2 shifted for structures and 3×3 for energies, which are extrapolated from a Gaussian smearing of 0.2 eV. Each energy had a search for lower electronic states. rev-vdW-DF2's also tested for a magnet, and the other methods have spin only where it found one. Free molecules and solids were relaxed in rev-vdW-DF2 too, in cells and meshes of their own, and each method has one cutoff for them and the slab. Atoms count as bonded within 1.22 times the sum of their covalent radii plus 0.1 Å, and hollows of different stacking aren't told apart. Wavenumbers are with the slab held still, so by the reduced mass the stretch of a bond to one of its atoms is too low, by up to about half where that atom is much the lighter.", "search": "The learned potential PET-MAD relaxed 112 starts, which were made by docking it at random sites. It then tried 64 changes to the lowest. Another learned potential relaxed 144 more starts. DFT relaxed 3 of the proposed structures.", "known_errors": ["Against 9 binding energies of H, O and small molecules on Ru, Rh and Ir, derived from measurements, the mean absolute error was 0.33 eV (29% of the mean size) in rev-vdW-DF2, 0.49 (43%) in r²SCAN+rVV10, 0.33 (29%) in optB88-vdW and 0.29 (25%) in RPBE. In rev-vdW-DF2, all of them were too strong. RPBE's error is mostly that of NH₃ and two alkanes, which it binds too weakly or not at all. In rev-vdW-DF2, 7 differences between them of over 0.2 eV (0.61 on average) were 25% off, and 100% had the right sign. So rev-vdW-DF2 missed our pass mark (0.2 eV and 25%, with differences under 50% off and 85% right in sign). Trends between faces are barely tested. No measured case had a halogen, a precursor or a large ligand, or was on Mo or a compound.", "A random 75 early fragments were searched again, about three times as hard and from another seed. In rev-vdW-DF2 that found a state over 0.1 eV lower (3% of a mean formation energy) in 6 of them, by at most 0.8 eV. The larger ones among them had had about 50 to 65 starts on PET-MAD, where later ones have 112."], "first_starts_that_became_something_else_on_PET-MAD": {"PF2* + F*": 34, "PF* + 2 F*": 1}, "adsorption_energy_eV": {"reaction": "PF3(g) → PF3*", "rev-vdW-DF2": -1.55, "r²SCAN+rVV10": -1.89, "optB88-vdW": -1.53, "RPBE": -0.98, "range": "0.91 eV, 61% of their mean size (0.36 eV without RPBE)", "signs": "agree"}, "formation_energy_eV": {"reaction": "3 HF(g) + PH3(g) → PF3* + 3 H2(g)", "rev-vdW-DF2": -2.96, "r²SCAN+rVV10": -3.28, "optB88-vdW": -3.07, "RPBE": -1.99, "range": "1.29 eV, 46% of their mean size (0.32 eV without RPBE)", "signs": "agree"}, "desorption": {"about": "Whole, by detailed balance with an ideal gas, assuming that every collision sticks with no barrier, on 15 sites a nm². It may react sooner. The adsorbate's atoms vibrate harmonically on a rigid slab, with imaginary modes and those under 50 cm⁻¹ raised to that, which understates the entropy of what is loosely bound.", "°C": [200, 300, 400], "rev-vdW-DF2_zero_point_change_on_adsorbing_eV": 0.05, "free_energy_of_adsorption_at_10_Pa_eV": {"rev-vdW-DF2": [-0.27, -0.02, 0.22], "r²SCAN+rVV10": [-0.6, -0.35, -0.11], "optB88-vdW": [-0.25, 0.0, 0.25], "RPBE": [0.31, 0.56, 0.8]}, "log10_rate_constant_per_s": {"rev-vdW-DF2": [1.0, 3.7, 5.5], "r²SCAN+rVV10": [-2.5, 0.8, 3.1], "optB88-vdW": [1.3, 3.9, 5.7], "RPBE": [7.2, 8.8, 9.9], "range": [9.7, 8.0, 6.8], "range_without_RPBE": [3.8, 3.1, 2.6]}}, "in_rev-vdW-DF2": {"bonded": "P to 1 Ru", "bonds_to_the_slab_Å": {"P2–Ru(s)": [2.21]}, "own_bonds_Å": {"F1–P2": 1.58, "P2–F3": 1.58, "P2–F4": 1.58}, "bader_charge_e": -0.03, "bader_charges_e": {"F1": -0.8, "P2": 2.37, "F3": -0.8, "F4": -0.8}, "work_function_eV": {"clean": 5.14, "with_it": 5.25}, "d_band_centre_of_the_bonded_atoms_when_clean_eV": -1.33, "largest_move_of_a_slab_atom_Å": 0.21, "wavenumbers_cm-1": "18 44 46 196 198 200 351 355 490 814 820 821", "structure_Å": "F1 0.00 0.00 3.01; P2 -0.82 -1.13 2.27; F3 -2.17 -0.97 3.08; F4 -0.25 -2.36 3.09; Ru(s) -0.83 -1.17 0.07"}, "run_times": ["a search for a fragment's poses with the learned potential PET-MAD (68 atoms): 414 s on 16 vCPUs (Intel Xeon).", "relaxations with a learned potential, and not DFT (68 atoms): 30 s on one shared H100.", "rev-vdW-DF2 relaxation of a slab, 4 runs (64 to 68 atoms): 22 to 127 s each on 16 vCPUs (AMD EPYC, Intel Xeon).", "rev-vdW-DF2 single point on a slab, with a search for lower electronic states, 3 runs (64 to 68 atoms): 13 to 238 s each on 16 vCPUs (AMD EPYC).", "r²SCAN+rVV10 single point on a slab, with a search for lower electronic states, 2 runs (64 to 68 atoms): 57 to 129 s each on 16 vCPUs (AMD EPYC, Intel Xeon).", "optB88-vdW single point on a slab, with a search for lower electronic states, 2 runs (64 to 68 atoms): 25 to 39 s each on 16 vCPUs (AMD EPYC).", "RPBE single point on a slab, with a search for lower electronic states, 2 runs (64 to 68 atoms): 15 to 39 s each on 16 vCPUs (AMD EPYC, Intel Xeon).", "rev-vdW-DF2 force constants of an adsorbate by finite differences in the DFT code (68 atoms): 175 s on 16 vCPUs (AMD EPYC)."]}